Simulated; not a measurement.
{"formula": "La4Ge2N", "space_group": "Cmce", "property": "optical response and colour of a metal", "method": {"name": "r²SCAN", "program": "dft", "known_error": "In our tests on 21 metals, its reflectance near 633 nm missed the measured one by 4 percentage points in the median, but by 19 to 28 in copper, TiN and AuAl₂, and in an earlier test by 38 in VN."}, "notes": ["The spectrum is that of independent particles, without local fields or spin–orbit coupling. The free electrons' damping isn't calculated, but taken as 0.1 eV. The transitions between bands are smeared by 0.1 eV, and their lifetimes, which would smooth peaks and dips, are left out.", "A reflectance is a flat surface's at normal incidence, and the colour is that of its mirror reflection in daylight. They and ε are means over polarisations. The film is free-standing and has that mean ε, and the sunlight is AM1.5G. The sphere is far smaller than the wavelength, and a value for a range is a mean over photon energy.", "r²SCAN misplaces the f levels of La, so the transitions from or to them are unreliable.", "The lowest plasmon is taken as the first energy at which ε₁ rises through zero with an ε₂ under 2, or under 5 if that zero is sharp. The strongest peak of energy loss can lie far higher. Over 8 eV ε₁ often grazes zero, so the plasmon can be many eV wide, and another zero could have counted. Its energy hasn't been tested against measurement."], "values": {"unscreened_plasma_energy_of_free_electrons_eV": 2.24, "least_unscreened_plasma_energy_over_polarisations_eV": 2.06, "polarisation_of_plasmon_and_onset": "along c", "lowest_plasmon_eV": 12.3, "interband_onset_eV": null, "reflectance_percent": {"450 nm": 42, "550 nm": 43, "633 nm": 40, "650 nm": 39}, "permittivity_at_633_nm": {"ε1": 7.8, "ε2": 12}, "interband_ε2": {"0.5 eV": 13, "0.75 eV": 11, "1 eV": 15, "1.25 eV": 15, "1.5 eV": 15, "2 eV": 13, "3 eV": 12, "5 eV": 7.4}, "colour_CIELAB": {"L*": 71, "a*": -2, "b*": 0, "C*": 2}, "sunlight_absorbed_by_an_opaque_piece_percent": 57, "daylight_through_a_10_nm_film_percent": 31, "width_of_hyperbolic_range_eV": 0.0, "absorption_of_a_small_sphere_in_water_um2_per_um3": {"400 to 700 nm": 14, "700 to 1350 nm": 6.0}, "mean_interband_ε2_from_800_to_2500_nm": 14}, "structure": {"cell": {"a": 6.852, "b": 15.816, "c": 7.161}, "sites": [["La", "8e", 0.25, 0.0181, 0.25], ["La", "8f", 0, 0.1748, 0.9451], ["Ge", "8f", 0, 0.1352, 0.5261], ["N", "4a", 0, 0, 0]], "relaxed_in": "r²SCAN", "starting_structure": "a calculated one from the Alexandria database"}, "ground_state": {"method": "r²SCAN", "program": "dft", "energy_above_hull_meV_per_atom": 50, "magnetic_order": "none"}, "notes_on_the_results": {"notes": ["The free electrons' plasma energy is 2.24 eV (2.2 along a, 2.1 along b and 2.4 along c). The plasmon is given for light polarised along c, where the crystal conducts best. That polarisation's ε₁ first rises through zero at 0.62 eV, but with an ε₂ of 14 that is too damped to count as a plasmon. The lowest zero that is sharp, or has little loss, is the plasmon at 12.30 eV.", "Up to 8 eV, the mean ε₂ of the transitions between bands has local peaks of 16 at 1.0 eV and 8.2 at 5.2 eV. For light polarised along c, the ε₂ of the transitions between bands is already over 1 at 0.3 eV, the lowest energy that is looked at, so no onset is given. A clear window, in which it stays under 1 just above the plasmon, is looked for only where the plasmon lies under 5 eV.", "At 633 nm, depending on the polarisation, it reflects 36% along a, 38% along b and 45% along c, a contrast of 9 points.", "The absorption of a small sphere of it in water has no strong, clear peak between 0.5 and 5 eV, but rises to 53 μm² per μm³ by 5 eV. The sphere's plasmon needs ε₁ near −3.5 and a small ε₂.", "From 3.09 eV to 4.75 eV, ε₁ is negative for one polarisation and positive for another, and that is the widest of several such stretches. But to count as hyperbolic it has to be larger in size than ε₂ in both, and no such range is 0.05 eV wide. Within that stretch it comes nearest at 4.30 eV, where ε is −1.2 + 7.7i along a, 1.1 + 7.2i along b and −0.90 + 6.7i along c."]}, "run_times": {"this_property": ["r²SCAN single point with independent-particle optics (14 atoms, 160 k-points, 80-point k-mesh for the optics, 281 bands, k·p interpolation between the k-points): 4.8 min on 4 vCPUs (AMD EPYC)."]}}